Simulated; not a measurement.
{"formula": "V3AlC", "space_group": "Pnma", "property": "electric field gradients and quadrupole couplings", "method": {"name": "r²SCAN", "program": "dft", "known_error": "In our tests on 74 crystals, none a known magnet or with a U, 83 quadrupole couplings lay typically 10% from the measured ones, but small ones can be far off, and in four salts with nearly degenerate d orbitals Fe's Mössbauer splittings were mostly 1.6 to 3 times too large."}, "notes": ["The gradients are for atoms at rest. Vzz is the tensor's principal value of largest size. A coupling is the size of eQVzz/h, for the isotope's tabulated quadrupole moment Q (Stone, IAEA, INDC(NDS)-0833, 2021). A site's number counts its element's sites in the structure's order.", "The gradients are those of the magnetic state, whose order, uneven filling of the orbitals or slight distortion can give a site a gradient or an asymmetry that the structure's symmetry forbids. Where it makes a site's atoms differ, the largest is given. An NQR line leaves out the hyperfine field of that order, which would split it."], "caution": "Some of these results are doubtful; see the notes after them.", "values": {"sites": {"V1": {"Vzz_1e21_V_per_m2": 4.79, "asymmetry": 0.04, "isotope": "51V", "quadrupole_coupling_size_MHz": 6.03, "highest_NQR_line_MHz": 1.29}, "V2": {"Vzz_1e21_V_per_m2": -5.69, "asymmetry": 0.97, "isotope": "51V", "quadrupole_coupling_size_MHz": 7.16, "highest_NQR_line_MHz": 1.38}, "V3": {"Vzz_1e21_V_per_m2": 1.75, "asymmetry": 0.65, "isotope": "51V", "quadrupole_coupling_size_MHz": 2.19, "highest_NQR_line_MHz": 0.449}, "Al": {"Vzz_1e21_V_per_m2": -1.47, "asymmetry": 0.02, "Vzz_axis": "at 35° to its shortest bond (to V)", "isotope": "27Al", "quadrupole_coupling_size_MHz": 5.22, "highest_NQR_line_MHz": 1.57}, "C": {"Vzz_1e21_V_per_m2": 0.75, "asymmetry": 0.73}}}, "structure": {"cell": {"a": 8.796, "b": 2.999, "c": 9.222}, "sites": [["V", "4c", 0.0775, 0.25, 0.2497], ["V", "4c", 0.1793, 0.25, 0.7142], ["V", "4c", 0.3739, 0.25, 0.4724], ["Al", "4c", 0.375, 0.25, 0.983], ["C", "4c", 0.0216, 0.25, 0.8661]], "relaxed_in": "r²SCAN", "starting_structure": "a calculated one from the Alexandria database"}, "ground_state": {"method": "r²SCAN", "program": "dft", "energy_above_hull_meV_per_atom": 119, "magnetic_order": "antiferromagnetic", "kind_of_order_is_decided_in_this_method": false}, "notes_on_the_results": {"notes": ["Among the atoms of Al, Vzz lies along 2 different directions.", "By Löwdin's projections, Al's p orbital along the axis of Vzz holds 0.97 electrons, and the two across it 0.80 each on average. These counts move charge from anions to cations, so they compare only between sites with like neighbours, and to about 0.03 electron. In our tests an imbalance of under 0.2 electron followed the gradient poorly.", "At V1, V2, V3 and C, a coarser mesh of k-points may change the gradient by up to a quarter, or by 0.04 × 10²¹ V/m² where it is small.", "Where the asymmetry is near 1, Vzz's sign and axis say little.", "The remaining notes are on the crystal's structure and ground state.", "The magnetic order is undecided, since the lowest states are too close to rank with confidence. DFT often gives a metal weak moments that the real one lacks, so this one's may not be real."]}, "run_times": {"this_property": ["r²SCAN single point with electric field gradients, 2 runs (20 atoms, spin-polarised): 5.0 min (352 k-points) and 5.1 min (750 k-points) on 16 vCPUs (AMD EPYC).", "r²SCAN single point (20 atoms, 352 k-points, spin-polarised): 4.5 min on 16 vCPUs (AMD EPYC).", "Together these used 3.9 vCPU-hours."]}}